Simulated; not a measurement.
{"formula": "SrGe4O9", "space_group": "P321", "property": "surface energy and band edges", "of": {"face": "(1 0 -1 0)", "termination": "GeO (out of GeO2), with O (out of GeO2) at 0.20 Å and O at 0.86 Å beneath it as cut"}, "method": {"name": "r²SCAN on a slab, with HSE06 for the band edges that are marked so", "program": "dft", "known_error": "In our tests on ten faces, ionisation energies were on average 0.4 eV off in HSE06 and 0.8 in r²SCAN, and up to 1.1 and 1.7 too low (MgO), and seven faces' affinities 0.3 and 0.4 eV off on average, and up to 0.9 and 1.2; the surface energy is untested."}, "notes": ["The cut parts groups that share a corner in the crystal, and leaves the bridging O on only one of them. Such a face may bond again in a way that wasn't found, and lie much lower.", "The band edges are the crystal's own, and leave out the face's states in the gap.", "The cut isn't flat, but goes round some atoms.", "The cut breaks 7.4 Ge–O (1.76 to 1.78 Å) and 7.4 Sr–O (2.61 to 2.99 Å) bonds per nm², for the two new faces together.", "The slab is bare and stoichiometric. A learned potential (PET-OMat) chose its cut and starting positions, from which r²SCAN relaxed it, with its middle held. A reconstruction may have been missed.", "The remaining notes are on the crystal's structure and ground state.", "The gap in r²SCAN is typically 20 to 30% too narrow, by our tests."], "caution": "Some of these results are doubtful; see the notes after them.", "structure": {"cell": {"a": 11.376, "c": 4.77}, "sites": [["Sr", "3e", 0.3273, 0, 0], ["Ge", "1a", 0, 0, 0], ["Ge", "2d", "1/3", "2/3", 0.1077], ["Ge", "3f", 0.8204, 0, 0.5], ["Ge", "6g", 0.1499, 0.659, 0.6008], ["O", "3f", 0.5111, 0, 0.5], ["O", "6g", 0.0608, 0.1545, 0.237], ["O", "6g", 0.1101, 0.785, 0.7057], ["O", "6g", 0.1799, 0.5776, 0.8787], ["O", "6g", 0.2499, 0.5106, 0.3287]], "relaxed_in": "r²SCAN", "starting_structure": "a measured one from the Crystallography Open Database", "slab": {"atoms": 126, "thickness_A": 29.6, "surface_cell": {"a": 4.77, "b": 11.38, "gamma": 90.0}}}, "values": {"surface_energy_J_per_m2": 1.15, "ionisation_energy_eV": 8.32, "electron_affinity_eV": 4.26, "ionisation_energy_hse06_eV": 9.16, "electron_affinity_hse06_eV": 3.94, "gap_at_face_eV": 2.91, "filled_surface_states_above_valence_top_eV": 1.14, "tensile_surface_stress_averaged_over_directions_N_per_m": 1.3, "outer_atoms_move_out_from_slab_middle_A": {"Ge": -0.68, "O": -0.59}}, "ground_state": {"method": "r²SCAN", "program": "dft", "energy_above_hull_meV_per_atom": 0, "magnetic_order": "none"}, "notes_on_the_results": {"notes": ["Relaxing forms new Ge–O bonds of 1.88 Å in place of severed ones.", "It moves Ge atoms by up to 1.1 Å, so the values are of a face that has rearranged, and may no longer end as it was cut."]}, "run_times": {"this_property": ["The learned potential PET-OMat, first guess at the structure, which DFT may not use (42 atoms): 8 s on 4 vCPUs (Intel Xeon).", "The learned potential PET-OMat, screening and relaxations of candidate slabs, 7 runs: from 9 s (at most 128 atoms) to 8.5 min (at most 200 atoms, 3 faces) on 16 vCPUs, summing to 31 min.", "r²SCAN single point, 15 runs: from 24 s (42 atoms, 36 k-points) to 17 min (210 atoms, 25 k-points, cell with vacuum) on 16 vCPUs (AMD EPYC), summing to 79 min.", "r²SCAN single point, 4 runs (42 atoms): from 26 s (24 k-points) to 57 s (28 k-points) on 4 vCPUs (AMD EPYC), summing to 2.7 min.", "r²SCAN single point (252 atoms, 20 k-points, cell with vacuum): 21 min on 32 vCPUs (Intel Xeon).", "r²SCAN relaxation in a fixed cell, 2 runs (8 k-points, cell with vacuum): 72 s (84 atoms, 8 steps) and 2.4 min (126 atoms, 9 steps) on 16 vCPUs (AMD EPYC).", "r²SCAN single point with band energies (126 atoms, 10 k-points, bands at 18 k-points, cell with vacuum): 4.4 min on 16 vCPUs (AMD EPYC).", "r²SCAN single point with band energies, 2 runs (42 atoms, bands at 1 k-point): 23 s (16 k-points) and 24 s (20 k-points) on 4 vCPUs (AMD EPYC).", "HSE06 single point with band energies (42 atoms, 16 k-points, bands at 2 k-points): 1.8 min on 16 vCPUs (AMD EPYC).", "HSE06 single point (84 atoms, 6 k-points, cell with vacuum): 67 min on 16 vCPUs (AMD EPYC).", "Together these used 61 vCPU-hours.", "These runs were for 5 cuts of its faces together."]}}